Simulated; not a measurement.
{"formula": "K2MgCdSb2", "space_group": "P-4m2", "property": "Mössbauer parameters", "of": {"nucleus": "121Sb"}, "method": {"name": "r²SCAN+rVV10", "program": "dft", "known_error": "In our tests its isomer shifts missed 16 measured ones by 0.5 mm/s on average, and its quadrupole couplings missed 83 measured ones of various elements, three of them Sb's, by 10% in the median."}, "notes": ["The parameters are for atoms at rest. Velocities are for the γ ray of 37.13 keV. The coupling is eQVzz, for the ground level's tabulated quadrupole moment Q of −543 mb (Stone, IAEA, INDC(NDS)-0833, 2021).", "The isomer shift is against InSb, from the density at the nucleus by a straight line that is fitted to the measured shifts of 16 sites. In our tests that line put InSb itself at +0.47 mm/s, and not at zero. How well it ranks similar crystals hasn't been tested.", "Spin–orbit coupling is left out, which can move the gradients at and beside Sb. In our tests it moved some heavy elements' by next to nothing, and Bi's in Bi₂Se₃ by over half.", "The remaining notes are on the crystal's structure and ground state.", "Without spin–orbit coupling, a narrow gap in r²SCAN+rVV10 of a compound of Sb, Te, Hg or Tl can be too wide as well as too narrow.", "With spin–orbit coupling a gap in r²SCAN+rVV10 is usually too narrow, so it needn't be nearer the real one than the gap without."], "structure": {"cell": {"a": 4.774, "c": 8.237}, "sites": [["K", "2g", 0, 0.5, 0.3488], ["Mg", "1a", 0, 0, 0], ["Cd", "1b", 0.5, 0.5, 0], ["Sb", "2g", 0, 0.5, 0.7926]], "relaxed_in": "r²SCAN+rVV10", "starting_structure": "a calculated one from the Open Quantum Materials Database"}, "values": {"sites": {"Sb": {"isomer_shift_mm_per_s": 0.85, "quadrupole_coupling_mm_per_s": 4.49, "Vzz_1e21_V_per_m2": -10.3, "asymmetry": 0.64, "Vzz_axis": "at right angles to c"}}}, "ground_state": {"method": "r²SCAN+rVV10", "program": "dft", "energy_above_hull_meV_per_atom": 0, "magnetic_order": "none"}, "notes_on_the_results": {"notes": ["By Löwdin's projections, Sb's valence shell holds 1.79 s and 4.78 p electrons, of which the p orbital along the axis of Vzz holds 1.65 electrons, and the two across it 1.57 each on average. These counts move charge from anions to cations, so they compare only between sites with like neighbours, and to about 0.03 electron. In our tests an imbalance of under 0.2 electron followed the gradient poorly. In a few test crystals an s electron was worth about −19 mm/s of shift, and a p electron +1."]}, "run_times": {"this_property": ["r²SCAN+rVV10 single point with electric field gradients (6 atoms, 192 k-points): 13 s on 4 vCPUs (Intel Xeon).", "r²SCAN+rVV10 single point (6 atoms, 192 k-points): 20 s on 4 vCPUs (Intel Xeon).", "Together these used 2.2 vCPU-minutes."]}}